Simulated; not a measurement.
{"material": "amorphous Si₇₈B₂₂ oxynitride with 36% N", "nominal_atomic_percent": {"B": 8.46, "N": 22.16, "O": 39.4, "Si": 29.98}, "how_its_cells_were_made": "The learned potential PET-MAD-S 1.6 cooled 6 melts of about 102 atoms (starting temperature 3900 to 4400 K) at 110 to 120 K/ps, with its pressure corrected to DFT's, to 45% of their starting temperature, and then to 300 K in a few ps. VASP, in r²SCAN+rVV10 without spin, then relaxed each glass's atoms and volume at 0 K. Springs kept the hot anions from pairing. So fast a quench leaves more disorder than a real glass has, and the composition may really crystallise or unmix.", "caution": "Some of these results are doubtful; see the notes after them.", "cells": 6, "density": {"method": "The volume that VASP's r²SCAN+rVV10 gave after the learned potential's quench.", "known_error": "It was 4% from the measured density (root mean square) in 45 oxide glasses and dense films.", "g_per_cm3": 2.43}, "thermal_conductivity": {"method": "Calculated by the harmonic theory of Allen and Feldman, in r²SCAN+rVV10 without spin, by our plane-wave PAW DFT code. That relaxed each cell's atoms again at its volume, to 0.003 eV/Å, and found its force constants by perturbation theory, at 500 eV and Γ. They were interpolated to 4×4×4 wavevectors, with the long-ranged forces of the Born charges. A mode's diffusivity sums its couplings to the others by the heat flux, and we gave that sum's delta function a Gaussian's standard deviation of 1.7 to 1.8 meV, which is four spacings of the lower half of the modes. The modes have Bose–Einstein statistics, and the structure is frozen at every temperature. Anharmonicity, the long free paths of sound waves, any electrons' heat and a film's interfaces are left out.", "known_error": "It usually reads low, and it failed its check on films. For about 55 bulk oxide glasses at room temperature, it gave a median 0.8 of the measured value, and 0.65 to 1.1 for eight in ten. About a quarter of those were measured as diffusivities, which we multiplied by our own heat capacities. For 19 oxide and nitride films the median was 0.8 too, but that range was 0.5 to 1.6, and it predicted the changes between one laboratory's films no better than assuming none. In–Zn and In–Ga–Zn oxides read 0.45 to 0.75, and no oxide of Hf or Zr could be checked. Other temperatures are nearly unchecked, and the cold values can be much lower still, as Si₃N₄'s was at 100 K.", "numerical_tests": "In tests on three to fourteen oxide cells each, other k-points, a higher cutoff or HSE06 moved the value at 300 K by under 2%. Twice the atoms moved Al₂O₃'s by 2%, and SiO₂'s by −1 ± 8%. VASP's force constants, with our own sum, agreed within 3% in two cells.", "at_300_k_w_per_m_k": 0.964, "its_standard_error_over_the_cells": 0.02, "by_cell_at_300_k_w_per_m_k": {"1": 0.989, "2": 0.955, "3": 0.928, "4": 1.02, "5": 0.907, "6": 0.983}, "thermal_diffusivity_at_300_k_mm2_per_s": 0.537, "by_temperature_w_per_m_k": {"100 K": 0.41, "150 K": 0.613, "200 K": 0.764, "250 K": 0.877, "300 K": 0.964, "400 K": 1.08, "500 K": 1.16, "600 K": 1.21}}, "minimum_thermal_conductivity": {"method": "Cahill and Pohl's formula, for comparison, with the speeds of sound from Voigt's averages of VASP's r²SCAN+rVV10 elastic constants. For those a learned potential proposed how the ions follow a strain.", "known_error": "For about 75 oxides and nitrides, the value at 300 K was a median 1.0 times the measured one, and 0.7 to 1.6 for eight in ten. Such cells' Young's moduli average about a fifth under the measured ones, so the speeds are probably a tenth low.", "longitudinal_and_transverse_speeds_km_per_s": [7.31, 4.28], "at_300_k_w_per_m_k": 1.3, "at_high_temperature_w_per_m_k": 1.6}, "thermodynamics": {"method": "Our harmonic sums over the same r²SCAN+rVV10 modes of our DFT code, at constant volume.", "known_error": "They weren't checked against measurements. They leave out anharmonicity, expansion, the glass transition and the configurational entropy.", "heat_capacity_j_per_g_k": {"100 K": 0.227, "150 K": 0.382, "200 K": 0.519, "250 K": 0.638, "300 K": 0.741, "400 K": 0.899, "500 K": 1.01, "600 K": 1.08}, "vibrational_entropy_at_300_k_j_per_k_and_mole_of_atoms": 11.9, "zero_point_energy_mev_per_atom": 113.0}, "vibrations": {"method": "Our sums over the same harmonic r²SCAN+rVV10 modes and Allen–Feldman diffusivities of our DFT code, with the cells pooled. A participation ratio is 1 where all atoms share a mode's energy equally.", "known_error": "They weren't checked against measurements. In four cells of various glasses, VASP's wavenumbers agreed within about 5 cm⁻¹ (root mean square). So small a cell describes the lowest band poorly, and overstates a localised mode's participation ratio.", "columns": ["per cent of the modes", "their mean diffusivity in mm²/s", "per cent of the conductivity at 300 K", "their mean participation ratio at Γ", "per cent of the infrared intensity at Γ, by the Born charges of every cell"], "by_wavenumber_per_cm": {"0 to 100": [3.4, 1.068, 11.8, 0.37, 0.0], "100 to 200": [9.7, 0.771, 23.9, 0.46, 0.2], "200 to 300": [11.4, 0.639, 21.6, 0.45, 0.8], "300 to 400": [12.5, 0.534, 17.7, 0.47, 2.9], "400 to 500": [10.9, 0.412, 10.4, 0.46, 6.5], "500 to 600": [6.7, 0.354, 4.6, 0.39, 3.5], "600 to 700": [7.4, 0.329, 3.8, 0.31, 4.1], "700 to 800": [7.4, 0.277, 2.6, 0.31, 7.1], "800 to 900": [6.6, 0.19, 1.2, 0.24, 10.6], "900 to 1000": [6.0, 0.162, 0.7, 0.16, 17.5], "1000 to 1100": [6.6, 0.212, 0.8, 0.17, 18.6], "1100 to 1200": [5.8, 0.245, 0.6, 0.16, 11.5], "1200 to 1300": [2.7, 0.176, 0.1, 0.09, 5.1], "1300 to 1400": [1.3, 0.122, 0.0, 0.05, 3.5], "1400 to 1500": [1.1, 0.095, 0.0, 0.03, 4.0], "1500 to 1600": [0.3, 0.088, 0.0, 0.03, 1.2], "1600 to 1700": [0.1, 0.13, 0.0, 0.02, 0.5], "1800 to 1900": [0.2, 0.052, 0.0, 0.02, 0.9], "1900 to 2000": [0.2, 0.049, 0.0, 0.02, 1.0], "2000 to 2100": [0.1, 0.026, 0.0, 0.02, 0.3]}}, "dielectric_response": {"method": "Perturbation theory in r²SCAN+rVV10 by our DFT code, on a shifted 2×2×2 mesh, with the ions' part from the harmonic modes at Γ. One soft mode can dominate that part in a cell, so these are medians over every cell.", "known_error": "These weren't themselves checked against measurements. In 356 oxide cells both constants were a median 2% above those of a method in VASP, whose static constant erred by about 25% against measured oxides. That one was 1.6 to 1.8 times too high for five of nine films with much La or Zr, and only 0.4 to 0.6 of the four highest measured constants, those of Nb₂O₅, SrTa₂O₆, LaLuO₃ and a bismuth borate.", "electronic_dielectric_constant": 2.75, "static_dielectric_constant": 5.15, "mean_born_charges_e": {"B": 2.06, "N": -2.04, "O": -1.75, "Si": 3.23}}, "notes_on_the_results": {"caution": ["In these cells, as last relaxed in r²SCAN+rVV10 by our DFT code, boron has only two neighbours within 2 Å at 7 of 51 sites. The learned potential's fast quench often leaves such atoms, which a real glass needn't have. In r²SCAN+rVV10, cells with them typically have a harmonic mode at 1,800 to 2,100 cm⁻¹, which cells without them lack."]}, "run_times": ["r²SCAN+rVV10 relaxation, perturbation theory with a field and Allen–Feldman sums in our DFT code, 6 runs (99 to 104 atoms): 336 to 454 s each on 16 vCPUs (AMD EPYC)."]}